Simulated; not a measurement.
{"formula": "AgNiF6", "space_group": "R-3", "property": "phonon spectrum", "method": {"name": "harmonic phonons by finite displacements in r²SCAN+U", "program": "The DFT code for the forces and phonopy 4.13 for the interpolation, with our own scripts for the force constants and sums", "known_error": "In our tests of r²SCAN on magnetic insulators, mostly with a U, the highest optical frequency at Γ, without any longitudinal shift, was typically 1% from the measured one and at worst 35% (17 crystals), and the entropy, which lacks the spins' part, up to 22% too low (4)."}, "notes": ["The force constants are from frozen waves at 8 distinct wavevectors, on a superlattice that is at least 9 Å across.", "In its magnetic state the force constants repeat in a cell 2 times the primitive one, in which modes are counted.", "The LO–TO splitting is from Born charges and ε∞ found by perturbation theory with PBEsol+U, on the crystal as relaxed in PBEsol+U, with a U of 5 eV on Ag and 6.2 eV on Ni, so the longitudinal modes and the highest frequency are less sure than the rest.", "The modes are counted in a larger cell than the crystal's primitive one, and each wave holds several of the crystal's own. So Γ, the zone's boundary and a wave that doubles the cell are here the larger cell's, and no frequency counts as the crystal's value at one of those.", "On a superlattice under 10 Å across the displacements may be off by 5% or more, since it has few of the long waves on which they rest.", "The sums over the modes are given whether or not the crystal survives to each temperature, and leave out anharmonicity, thermal expansion and the spins' part.", "The forces are those of its calculated ferrimagnetic order at 0 K.", "An instability between the calculated wavevectors could be missed, as could a weak one to a uniform strain.", "The Debye temperature is that of a Debye spectrum with the same mean frequency, and can lie far from the usual one, which rests on the sound waves.", "The dispersion's lines are in the reciprocal axes of the conventional cell, and run from Γ up to the wave that doubles the cell in which modes are counted, so each point also has the modes that are folded onto it. A point with * is interpolated, which is least sure for the lowest branches, and can make a real mode imaginary. At ζ = 0 the longitudinal modes have their shift for that direction. On a superlattice under 10 Å across, a low mode with * can be off by half or more, as one was in our test of HfVGe. The moments make some equivalent directions unlike. Each line is only one of those, and its indices don't say which.", "Wavevectors q are in the reciprocal axes of the conventional cell.", "The remaining notes are on the crystal's structure and ground state.", "r²SCAN+U can choose the wrong magnetic order, or give one to a crystal that really has none."], "caution": "The crystal's structure or ground state is in some doubt; see the notes after the results.", "structure": {"cell": {"a": 4.978, "c": 13.707}, "sites": [["Ag", "3a", 0, 0, 0], ["Ni", "3b", 0, 0, 0.5], ["F", "18f", 0.0247, 0.3693, 0.2453]], "relaxed_in": "r²SCAN+U (U = 2.4 eV on Ni)", "starting_structure": "a calculated one from the Alexandria database"}, "values": {"has_imaginary_modes": false, "highest_frequency_cm-1": 608, "dispersion_in_the_larger_cell_cm-1": {"(ζ, 0, 0)": {"ζ = 0": [0, 0, 0, 100, 100, 106, 106, 122, 136, 136, 144, 170, 171, 173, 173, 183, 191, 203, 205, 211, 220, 237, 238, 247, 275, 275, 280, 290, 311, 311, 324, 332, 333, 351, 363, 368, 369, 412, 412, 436, 467, 467, 492, 498, 499, 574, 586, 587], "ζ = 3/4*": [38, 47, 65, 92, 97, 114, 117, 127, 135, 139, 145, 156, 161, 167, 175, 179, 188, 199, 202, 216, 228, 236, 241, 251, 266, 273, 277, 293, 309, 312, 322, 333, 338, 353, 371, 376, 379, 397, 410, 444, 462, 465, 493, 493, 500, 577, 583, 587], "ζ = 3/2": [75, 76, 87, 101, 107, 109, 114, 116, 125, 131, 135, 150, 163, 170, 174, 180, 182, 189, 207, 214, 232, 241, 245, 251, 255, 263, 285, 290, 310, 311, 316, 334, 347, 354, 374, 377, 383, 407, 408, 446, 459, 464, 493, 494, 499, 576, 579, 588]}, "(ζ, ζ, 0)": {"ζ = 0": [0, 0, 0, 100, 100, 106, 106, 122, 136, 136, 144, 170, 171, 173, 173, 183, 191, 203, 205, 211, 220, 237, 238, 247, 275, 275, 280, 290, 311, 311, 324, 332, 333, 351, 363, 368, 369, 412, 412, 436, 467, 467, 492, 498, 499, 574, 586, 587], "ζ = 1/3*": [78, 81, 91, 95, 99, 103, 119, 128, 131, 132, 138, 151, 156, 162, 165, 169, 193, 197, 209, 213, 231, 242, 245, 254, 256, 263, 272, 294, 306, 313, 317, 337, 353, 360, 364, 377, 386, 412, 420, 436, 442, 458, 495, 501, 503, 577, 585, 585], "ζ = 1/2": [75, 76, 87, 101, 107, 109, 114, 116, 125, 131, 135, 150, 163, 170, 174, 180, 182, 189, 207, 214, 232, 241, 245, 251, 255, 263, 285, 289, 310, 311, 316, 334, 347, 354, 374, 377, 383, 407, 408, 446, 459, 464, 493, 494, 499, 576, 579, 588]}, "(0, 0, ζ)": {"ζ = 0": [0, 0, 0, 100, 100, 106, 106, 122, 136, 136, 145, 170, 170, 173, 173, 183, 194, 203, 203, 211, 221, 237, 237, 247, 275, 275, 280, 291, 311, 311, 325, 332, 332, 351, 363, 368, 368, 412, 412, 436, 467, 467, 492, 492, 511, 574, 574, 602], "ζ = 3/8*": [29, 29, 40, 80, 80, 108, 122, 122, 136, 136, 147, 167, 167, 176, 176, 181, 201, 201, 202, 213, 224, 237, 237, 249, 275, 275, 278, 294, 310, 310, 323, 337, 337, 348, 363, 363, 371, 420, 420, 427, 455, 455, 499, 499, 509, 574, 574, 605], "ζ = 3/4": [55, 55, 56, 56, 76, 79, 132, 132, 133, 133, 148, 165, 165, 178, 178, 179, 199, 199, 209, 215, 227, 237, 237, 251, 275, 275, 275, 298, 308, 308, 321, 345, 345, 347, 355, 355, 381, 415, 435, 435, 438, 438, 503, 503, 506, 574, 574, 608]}}, "density_of_states": {"bin_width_cm-1": 40, "percent_of_modes": [1, 4, 9, 12, 12, 8, 10, 7, 8, 6, 6, 4, 6, 0, 6, 0]}, "mean_frequency_cm-1": 278, "mean_frequency_by_element_cm-1": {"Ag": 186, "Ni": 318, "F": 287}, "debye_temperature_of_the_mean_frequency_K": 534, "widest_gap_cm-1": 62, "branch_groups": [{"branches": 42, "range_cm-1": [0, 467], "kinetic_energy_percent": {"F": 76, "Ag": 14, "Ni": 11}}, {"branches": 3, "range_cm-1": [491, 511], "kinetic_energy_percent": {"F": 83, "Ni": 12}}, {"branches": 3, "range_cm-1": [573, 608], "kinetic_energy_percent": {"F": 59, "Ni": 41}}], "zero_point_energy_meV_per_atom": 51.7, "vibrational_free_energy_meV_per_atom": {"50 K": 51, "100 K": 49, "200 K": 38, "298 K": 17, "600 K": -84, "1000 K": -277}, "vibrational_entropy_J_per_K_mol_atoms": {"50 K": 1.7, "100 K": 6.4, "200 K": 16.1, "298 K": 23.8, "600 K": 39.7, "1000 K": 52.1}, "isochoric_heat_capacity_J_per_K_mol_atoms": {"50 K": 3.8, "100 K": 10.1, "200 K": 17.8, "298 K": 21.0, "600 K": 23.8, "1000 K": 24.5}, "isochoric_specific_heat_at_298_K_J_per_g_K": 0.599, "mean_on_site_force_constant_N_per_m": {"Ag": 310, "Ni": 460, "F": 114}, "rms_displacement_along_one_axis_at_298_K_Å": {"Ag": 0.086, "Ni": 0.085, "F": 0.119}, "rms_displacement_along_one_axis_at_0_K_Å": {"Ag": 0.036, "Ni": 0.039, "F": 0.065}, "rms_displacement_by_axis_at_298_K_Å": {"Ag": {"c": 0.087, "perpendicular to c": 0.086}, "Ni": {"c": 0.085, "perpendicular to c": 0.086}, "F": {"c": 0.125, "perpendicular to c": 0.116}}}, "ground_state": {"method": "r²SCAN+U", "program": "dft", "energy_above_hull_meV_per_atom": 26, "magnetic_order": "ferrimagnetic", "kind_of_order_is_decided_in_this_method": false}, "notes_on_the_results": {"notes": ["At Γ the optical modes are at 100 (×2), 106 (×2), 122, 136 (×2), 144, 170, 170, 173, 173, 183, 191, 203 (×2), 211, 220, 237 (×2), 247, 275, 275, 280, 290, 311, 311, 324, 332, 332, 351, 363, 368, 368, 412, 412, 436, 467, 467, 492, 492, 499, 574, 574 and 587 cm⁻¹. That is without the field of a longitudinal wave, with which the highest is 602 cm⁻¹.", "On the zone's boundary, where a wave doubles the cell, the lowest mode at each point is 55 cm⁻¹ at q = (0, 0, 3/4), 71 cm⁻¹ at q = (0, 1/2, 1/4) and 75 cm⁻¹ at q = (1/2, 0, 1/2). The softest has 47% of its kinetic energy on F, 34% on Ag and 18% on Ni, and moves the atoms mostly perpendicular to c.", "The remaining notes are on the crystal's structure and ground state.", "The magnetic order is undecided, since the states that were compared may fill their orbitals differently.", "In its magnetic order, a distortion shifts atoms by up to 0.06 Å, which is averaged out in the structure that is given.", "The crystal has moments on Ag, which has no U, and in our tests on such compounds the gap in r²SCAN+U was typically a third of HSE06's."]}, "run_times": {"this_property": ["r²SCAN+U single point, 232 runs (spin-polarised): from 1.9 min (32 atoms, 240 k-points) to 21 min (64 atoms, 120 k-points) on 16 vCPUs, summing to 26 h.", "PBEsol+U single point, 9 runs (spin-polarised): from 7 s (32 atoms, 30 k-points) to 67 s (32 atoms, 112 k-points) on 16 vCPUs, summing to 4.8 min.", "PBEsol+U search for the lowest filling of the orbitals (32 atoms, 8 k-points, spin-polarised, light settings): 9.6 min on 4 vCPUs (Intel Xeon).", "PBEsol+U relaxation (32 atoms, 54 k-points, spin-polarised, 11 steps): 63 s on 16 vCPUs (Intel Xeon).", "PBEsol+U single point with band energies, 3 runs (16 atoms, 224 k-points, spin-polarised): from 17 s (bands at 30 k-points) to 37 s (bands at 358 k-points) on 16 vCPUs (Intel Xeon), summing to 87 s.", "PBEsol+U DFPT permittivity and Born charges with their ground state (16 atoms, 224 k-points, further k-points of its own for the field's response, spin-polarised): 3.1 min on 16 vCPUs (AMD EPYC).", "phonopy, phonon spectrum and thermal properties from given force constants (16 atoms): 9 s on 4 vCPUs (AMD EPYC).", "phonopy, phonon density of states from given force constants (16 atoms): 5 s on 4 vCPUs (AMD EPYC).", "phonopy, phonon dispersion from given force constants (16 atoms): 2 s on 4 vCPUs (AMD EPYC).", "Together these used 417 vCPU-hours."]}}